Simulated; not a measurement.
{"formula": "CoInSn", "space_group": "Fddd", "property": "core-level shift in X-ray photoemission", "of": {"line": "Sn 3d", "reference": "white tin, in space group 141"}, "method": {"name": "r²SCAN without spin–orbit coupling, with a core electron lifted to the Fermi level on one atom in a supercell of 36 atoms, and the valence electrons relaxed (ΔSCF). Our own script subtracts the reference crystal's result", "program": "VASP 6.6.1", "known_error": "Our only tests on magnets were ten lines of Fe, Co, Ni, NiO, Co₃Sn₂S₂, CuBi₂O₄ and VN (to which r²SCAN gives moments), of which divalent Cu's lay 1.5 eV below the measured one, and the others from 0.7 below to 0.4 above, while in ionic oxides without moments most lines were about 1 eV too high."}, "notes": ["A positive shift is a higher binding energy than the reference's. The initial-state part is from the level's depth in the ground state, and the screening part is positive where the hole is screened less well than in the reference. Satellites, vibrations and surfaces are left out.", "The level's depth is from the crystal's own cell, and the screening part from two runs of the supercell with the same settings, with the hole and without. There the hole's atom is a species of its own, and the others may have softer PAW files.", "The reference was calculated at its measured structure.", "The remaining notes are on the crystal's structure and ground state.", "r²SCAN puts the magnetic metals Cr, Fe and Co too low in energy beside many of their compounds, so one that has been made can seem unstable, most of all where that element is among its competing phases. r²SCAN puts grey tin, the reference for Sn, about 0.1 eV per atom too far below white tin, the metal (against the real difference in Mehl et al., arXiv:2010.07168). So a metal's formation energy can be about 0.1 eV too high for each Sn atom, as our fit to measured intermetallics also finds, with a wide scatter. That changes its energy above the hull only where elemental Sn is a competing phase."], "caution": "The crystal's structure or ground state is in some doubt; see the notes after the results.", "values": {"binding_energy_from_the_fermi_level_eV": 485.06, "binding_energy_shift_eV": 0.16, "initial_state_part_eV": 0.02, "screening_part_eV": 0.14, "counted_from": "the Fermi level", "reference_counted_from": "the Fermi level"}, "structure": {"origin_choice": 2, "cell": {"a": 5.164, "b": 9.57, "c": 17.763}, "sites": [["Co", "16g", 0.125, 0.125, 0.2527], ["In", "16f", 0.125, 0.2836, 0.125], ["Sn", "16g", 0.125, 0.125, 0.54]], "relaxed_in": "r²SCAN", "starting_structure": "a calculated one from the Alexandria database"}, "ground_state": {"method": "r²SCAN", "program": "our DFT code", "energy_above_hull_meV_per_atom": 92, "magnetic_order": "antiferromagnetic"}, "notes_on_the_results": {"notes": ["The spins were started in the crystal's antiferromagnetic order. The reference, white tin, is calculated with no moments allowed, so any shift includes what the moments themselves do.", "The remaining notes are on the crystal's structure and ground state.", "DFT often gives a metal weak moments that the real one lacks, so this one's may not be real."]}, "run_times": {"this_property": ["VASP, r²SCAN ground state with its core levels, 2 runs: 51 s (2 atoms, 4,320 k-points) and 2.2 h (12 atoms, 480 k-points, spin-polarised) on 16 vCPUs (AMD EPYC).", "VASP, r²SCAN ΔSCF core-level binding energy from a ground state and a core-hole run, 2 runs: 2.8 min (32 atoms, 3×3×3 k-mesh) and 23 min (36 atoms, 32 k-points, spin-polarised) on 16 vCPUs (AMD EPYC).", "Together these used 43 vCPU-hours.", "Its runs, timed or not, include those on its reference."]}}